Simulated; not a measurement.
{"property": "adsorption energy", "adsorbate": "WCl5", "adsorbate_name": "tungsten pentachloride", "adsorbate_formula": "Cl5W", "surface": "bare θ-TaN(0001), ending in Ta", "series": ["Adsorption of compounds of W on bare θ-TaN(0001), ending in Ta, changing the ligands", "Adsorption of the compounds MCl5 on bare θ-TaN(0001), ending in Ta, changing the central atom M"], "definition": "The energy of the slab with one adsorbate, less those of the relaxed clean slab and the free adsorbate, so that a negative one means binding. It has no zero-point, thermal or spin–orbit term.", "method": "Plane-wave PAW DFT, with a dipole correction and Gaussian smearing of 0.2 eV, extrapolated to none. r²SCAN+rVV10 relaxed the slabs at a cutoff of 570 eV with a shifted 2×2 mesh, and their energies are single points with a shifted 3×3 mesh. rev-vdW-DF2 and vdW-DF2 each relaxed the lowest structure and its references again, with no search of its own (so a looser form may be lower in it) and with the slab scaled to its own lattice, at 510 eV (570 for vdW-DF2). The free adsorbate is in a box, at Γ with 0.01 eV of smearing. The DFT code's cutoffs are the middle of a smooth edge, and its single points have its search for lower electronic states. Its runs with the adsorbate are spin-polarised, with a free moment.", "slab": "The slab was cut from the bulk crystal, with 7 atomic layers, and Ta outermost on both sides. The lowest 3 are held at the bulk's places. Its cell has 48 Ta and 36 N, and one adsorbate on one side, which is 1.12 per nm².", "search": "The learned potential PET-MAD with D3 and another learned potential proposed poses from 208 starts and 48 further moves. DFT took a few steps in 14 trials, and went on to relax 3. The search was for the whole molecule, and didn't look for its reactions, whose products may lie much lower. Starts were put in contact, so a barrier may lie between the gas and a structure here.", "known_errors": "Against 5 measured energies of small molecules on RuO₂, IrO₂ and TiN, r²SCAN+rVV10 failed our check. It missed them by 0.47 eV on average (41% of their mean), mostly binding too strongly. The other methods' errors in the energies were 31% in rev-vdW-DF2, 17% in vdW-DF2 and 36% in RPBE. None of those adsorbates had Cl or W. Against the RPA on its own structures, on Cu, Ru, Mo and TiN, r²SCAN+rVV10 bound molecules more strongly by 0.42 eV on average (44%, in 38 cases), and atoms and radicals by 0.45 eV (12%, in 17). rev-vdW-DF2 did so by 21% and 13%. In 70 random cases, two searches that were at least as thorough as this one differed by over 0.05 eV in five (by up to 1.2 eV, or about 50%), and in a sixth only one of them found a minimum with the molecule whole. So a lower structure is missed in a few per cent or more. In 25 cases, 1.3 to 2 times the area moved the energy by 0.02 eV on average (1%), and 0.19 at most. On ten metallic faces two more held layers moved CO's and O's energies by 0.06 eV on average (2%), and by 0.13 at most.", "notes": ["θ-TaN has the structure of WC, and isn't the usual hexagonal phase, ε. Barrier films are mostly cubic or amorphous.", "The energies here count from a higher, metastable form."], "doubts": ["Some of these results are doubtful; see the notes after them."], "adsorption_energy_eV": {"r²SCAN+rVV10": -6.83, "rev-vdW-DF2": null, "vdW-DF2": -4.78}, "why_null": {"rev-vdW-DF2": "It didn't keep this form in that functional. It is split into Cl3W (bonded to the surface's Ta) and 2 × Cl (bonded to the surface's Ta). Within the adsorbate 2 W–Cl bonds opened."}, "agreement": "The 2 functionals agree on the sign. They span 2.05 eV, or 30% of r²SCAN+rVV10's value.", "lower_product_from_another_start": {"about": "So in r²SCAN+rVV10 the whole adsorbate is at best metastable. The barrier to this wasn't calculated and may be high, and other products may lie lower.", "binding": "It is split into Cl2W (bonded to the surface's Ta) and 3 × Cl (bonded to the surface's Ta). Within the adsorbate 3 W–Cl bonds opened.", "energy_from_the_same_zero_eV": {"r²SCAN+rVV10": -9.87, "rev-vdW-DF2": -9.06, "vdW-DF2": null}, "why_null": {"vdW-DF2": "It didn't keep this form in that functional. It is split into ClW (bonded to the surface's Ta) and 4 × Cl (bonded to the surface's Ta). Within the adsorbate 4 W–Cl bonds opened."}}, "in_r²SCAN+rVV10": {"geometry": {"about": "A bond here is a distance within 0.4 Å of the sum of two covalent radii, or 0.3 Å with H.", "binding": "Its W is bonded to 3 Ta of the surface; 2 of its Cl are each bonded to 3 Ta of the surface; 2 of its Cl are each bonded to 1 Ta of the surface.", "bonds_to_the_surface": {"adsorbate W (which had bonds to 5 Cl) to surface Ta (which had 3 N among its neighbours)": {"ang": [2.61, 2.89, 2.93], "bond_index_ICOBI": [0.82, 0.51, 0.46]}, "adsorbate Cl (which had bonds to 1 W) to surface Ta (which had 3 N among its neighbours)": {"ang": [2.52, 2.52, 2.53, 2.54, 2.69, 2.69, 2.71, 2.76], "bond_index_ICOBI": [0.42, 0.46, 0.41, 0.45, 0.29, 0.29, 0.23, 0.2]}}, "height_of_its_lowest_Cl_over_the_outermost_Ta_ang": 2.02, "its_most_changed_bonds_free_and_adsorbed_ang": {"W–Cl": [[2.225, 2.631], [2.31, 2.602], [2.237, 2.378], [2.234, 2.367]]}, "largest_move_in_the_slab_but_for_H_ang": {"Ta": 0.1}, "shortest_distance_to_its_periodic_images_ang": 5.61}, "parts_of_the_energy_eV": {"straining_the_slab": 0.3, "straining_the_adsorbate": 2.8, "between_its_periodic_images_without_the_slab": -0.03, "joining_the_two_in_those_shapes": -9.9}, "rVV10's_term_within_the_whole_eV": -0.91, "bader_charges_e": {"net_on_the_adsorbate's_atoms": -2.17, "at_its_closest_bonds_before_and_after": {"adsorbate W (which had bonds to 5 Cl)": [2.25, 0.98], "adsorbate Cl (which had bonds to 1 W)": [-0.49, -0.68], "surface Ta (which had 3 N among its neighbours)": [0.79, 1.27]}}, "dipole_of_the_free_adsorbate_debye": 0.58, "work_function_clean_and_covered_eV": [5.23, 5.6], "d_band_centre_of_the_clean_site_from_the_fermi_level_eV": {"Ta": 1.42}, "moments_muB": {"free_adsorbate": 1.0, "clean_slab": 0.0, "slab_with_the_adsorbate": 1.89, "of_which_on_the_adsorbate_by_hirshfeld": 0.84, "largest_on_an_atom_of_the_slab": {"Ta": 0.12}}, "vibrations": {"about": "Harmonic and unscaled. The slab is fixed but for atoms bonded to the adsorbate (unless 6.5 or more times as heavy as their partner), so some modes are partly the slab's. The zero-point change is with all of it fixed. The adsorbed list has only modes with over 12% of their kinetic energy on the adsorbate, so it may lack the Ta–W stretching against the surface, in which mostly the slab's lighter atom moves. Modes against the surface are rough, and those under 100 cm⁻¹ aren't listed.", "free_per_cm": [420, 410, 390, 362, 335, 188, 169, 166, 143, 108], "adsorbed_per_cm": [325, 309, 300, 273, 266, 226, 222, 215, 209, 196, 172, 156, 156, 154, 152, 150, 147, 143, 141, 139, 116, 100], "change_of_zero_point_energy_on_adsorption_eV": 0.02}, "structure": {"about": "In Å, from the slab's nearest atom, with z along the outward normal.", "cell_ang": [[10.15, 0.0, 0.0], [-5.075, 8.79, 0.0], [0.0, 0.0, 30.0]], "adsorbate": ["W 1.32 2.92 2.23", "Cl -0.73 1.32 2.02", "Cl -0.71 4.58 2.01", "Cl 2.82 4.71 2.57", "Cl 0.71 2.91 4.53", "Cl 2.88 1.17 2.55"], "nearest_atoms_of_the_slab": ["Ta 0.00 0.00 0.00", "Ta 2.63 4.41 0.07", "Ta 0.00 5.94 0.00", "Ta 2.63 1.54 0.06", "Ta 0.04 2.97 -0.05", "Ta -2.50 4.46 0.00", "Ta -2.50 1.47 0.00", "Ta 5.14 0.02 -0.03", "Ta 2.57 -1.40 -0.05", "Ta 5.14 5.92 -0.04", "Ta 2.56 7.34 -0.05", "N 0.90 4.42 -1.45", "N 0.90 1.51 -1.45", "N -1.65 0.02 -1.49", "N -1.65 5.92 -1.49"]}}, "as_the_other_functionals_relaxed_it": {"vdW-DF2": {"lattice_longer_by_percent": 2.7, "bond_from_its_W_to_Ta_ang": 2.68}}, "orbital_levels_from_the_vacuum_eV": {"about": "An empty level within 1.2 eV of the vacuum is left out.", "r²SCAN+rVV10": {"free_adsorbate": {"highest_filled": -5.87, "lowest_empty": -5.34}}}, "notes_on_the_results": {"doubts": ["It counts as whole, but has 1 W–Cl bond stretched by over 18%, and so has gone part of the way to a reaction."]}, "runs_below": "They are those on the slab with its adsorbate, and any that ran out of memory. The references' had like inputs, and are left out with their warnings. The first steps were stopped after six on purpose, which the DFT code can call a failure.", "run_times": ["relaxations with a learned potential, and not DFT (90 atoms): 29 s on one shared H100.", "search for poses with the learned potential PET-MAD-S 1.6.0 and D3 (90 atoms): 724 s on 16 vCPUs (Intel Xeon).", "run in the DFT code that needed more memory, 10 runs: 166 to 4,685 s each on 8 vCPUs (AMD EPYC, Intel Xeon).", "r²SCAN+rVV10 first steps from several poses in the DFT code, 4 runs (90 atoms): 1,679 to 2,600 s each on 16 vCPUs (AMD EPYC).", "r²SCAN+rVV10 relaxation, 2 runs (90 atoms): 1,127 to 1,276 s each on 16 vCPUs (AMD EPYC).", "r²SCAN+rVV10 forces at displaced structures, for vibrations, in the DFT code (90 atoms): 23,029 s on 16 vCPUs (Intel Xeon).", "run in the DFT code that needed more memory, 2 runs: 2,770 to 6,667 s each on 16 vCPUs (AMD EPYC, Intel Xeon).", "r²SCAN+rVV10 single point (90 atoms): 2,541 s on 32 vCPUs (AMD EPYC).", "r²SCAN+rVV10 single point (90 atoms): 8,846 s on 16 vCPUs (Intel Xeon).", "rev-vdW-DF2 relaxation, 2 runs (90 atoms): 456 to 1,170 s each on 8 vCPUs (AMD EPYC).", "rev-vdW-DF2 single point, 2 runs (90 atoms): 116 to 119 s each on 8 vCPUs (AMD EPYC).", "vdW-DF2 relaxation, 2 runs (90 atoms): 2,665 to 2,923 s each on 16 vCPUs (Intel Xeon).", "vdW-DF2 single point (90 atoms): 2,655 s on 16 vCPUs (Intel Xeon).", "vdW-DF2 single point (90 atoms): 177 s on 8 vCPUs (AMD EPYC)."]}